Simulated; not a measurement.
{"formula": "RbLi3Te2", "space_group": "C2/m", "property": "effective masses", "method": {"name": "r²SCAN+rVV10 without spin–orbit coupling or phonons, as the bare bands' conductivity masses, averaged over each edge's carriers at 300 K", "program": "The DFT code and BoltzTraP2 26.3.1", "known_error": "In our tests against HSE06 with spin–orbit coupling, r²SCAN's mean masses were 8% off for the electrons of 12 semiconductors and 13% off for the holes of nine, which were mostly too light."}, "notes": ["A carrier's mass is the harmonic mean over directions.", "The distance to the next band is the least at one k-point, among the states within 0.1 eV of the edge.", "Spin–orbit coupling on its heavy atoms can change the masses markedly.", "Coordinates of k are in the reciprocal axes of the conventional cell.", "The remaining notes are on the crystal's structure and ground state.", "The gap in r²SCAN+rVV10 is typically 20 to 30% too narrow, by our tests.", "With spin–orbit coupling a gap in r²SCAN+rVV10 is usually too narrow, so it needn't be nearer the real one than the gap without."], "structure": {"cell": {"a": 17.888, "b": 4.656, "c": 8.915, "beta": 114.41}, "sites": [["Rb", "4i", 0.1302, 0, 0.0418], ["Li", "4i", 0.0657, 0, 0.401], ["Li", "4i", 0.3091, 0, 0.5333], ["Li", "4i", 0.4031, 0, 0.3653], ["Te", "4i", 0.2016, 0, 0.6826], ["Te", "4i", 0.4761, 0, 0.7427]], "relaxed_in": "r²SCAN+rVV10", "starting_structure": "a calculated one, made by putting other elements into a structure from the Materials Project or the Crystallography Open Database and relaxing it with the learned potential PET-OMat"}, "values": {"electron_mass_mₑ": 1.6, "electron_masses_by_direction_mₑ": {"along b": 1.1, "at 9° from a": 1.2, "at 9° from the normal to the ab plane": 5.5}, "electron_density_of_states_mass_mₑ": 4.1, "effective_density_of_conduction_states_at_300_K_per_cm3": 2.1e+20, "conduction_bottom_at": "near k = (1, 0.43, 0)", "distance_to_the_next_conduction_band_eV": 0.53, "hole_mass_mₑ": 1.1, "hole_masses_by_direction_mₑ": {"at 5° from c": 0.45, "along b": 3.1, "at 5° from the normal to the bc plane": 7.6}, "hole_density_of_states_mass_mₑ": 3.7, "effective_density_of_valence_states_at_300_K_per_cm3": 1.8e+20, "valence_top_at": "near k = (0, 0.06, 0)", "distance_to_the_next_valence_band_eV": 0.1}, "ground_state": {"method": "r²SCAN+rVV10", "program": "dft", "energy_above_hull_meV_per_atom": 39, "magnetic_order": "none"}, "run_times": {"this_property": ["r²SCAN+rVV10 single point with band energies, 6 runs (12 atoms, 36 k-points): from 5 s (bands at 50 k-points) to 18 s (bands at 320 k-points) on 16 vCPUs, summing to 80 s.", "r²SCAN+rVV10 single point with band energies (12 atoms, 36 k-points, bands at 2 k-points): 11 s on 4 vCPUs (Intel Xeon).", "BoltzTraP2, band interpolation and Boltzmann transport (12 atoms, 5 bands, 813 irreducible k-points): 23 s on 4 vCPUs (Intel Xeon).", "Together these used 24 vCPU-minutes."]}}